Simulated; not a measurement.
{"formula": "BaGeTeO6", "space_group": "P-6c2", "property": "point defect", "of": {"defect": "Te vacancy"}, "method": {"name": "r²SCAN supercell at one k-point, searched from several starting structures in PBEsol, corrected for its size, and set against HSE06's band edges", "program": "VASP 6.6.1, with our DFT code for the band edges and the permittivity, and pydefect 0.10.1 for the correction", "known_error": "This sort of defect wasn't checked systematically, but donors' levels deeper than 0.1 eV were 0.4 eV from measured ones on average, and anion vacancies' 0.6 eV, and localised holes were up to 0.8 eV too deep; formation energies were 0.5 eV off for Schottky and Frenkel pairs, nearly all in halides, and a like calculation of neutral oxygen vacancies was 0.8 eV off."}, "notes": ["Charges from +4 to −6 were calculated, in a supercell of 72 atoms whose images lie 10.2 Å apart. There, at one mean-value k-point, away from Γ, VASP relaxed 88 defect structures with PBEsol, and then, with r²SCAN, the best at each charge that the defect held. A relaxation stops, often at its first step in the second functional, once it is predicted to gain under 4 meV more in the first or 8 meV in the second, and that gain is counted. One that runs out of steps may have up to 50 meV left. The size correction (after Kumagai and Oba) uses a static permittivity of 7.7 to 9.7 by axis.", "O₂ is taken as no richer than at 1000 K and 1 bar, and all else is at 0 K.", "The remaining notes are on the crystal's structure and ground state.", "The gap in r²SCAN is typically 20 to 30% too narrow, by our tests."], "caution": "Some of these results are doubtful; see the notes after them.", "values": {"host_band_gap_eV": 4.95, "stable_charges": null, "transition_levels": [{"charges": "+1/0", "above_valence_band_eV": null, "below_conduction_band_eV": null}, {"charges": "0/-1", "above_valence_band_eV": null, "below_conduction_band_eV": null}, {"charges": "-1/-2", "above_valence_band_eV": 3.55, "below_conduction_band_eV": 1.4}, {"charges": "-2/-3", "above_valence_band_eV": null, "below_conduction_band_eV": null}, {"charges": "-3/-4", "above_valence_band_eV": 4.4, "below_conduction_band_eV": 0.55, "kind": "hole localised at the defect"}], "formation_energy_with_fermi_level_at_valence_band_top_eV": {"+1": 6.75, "0": null, "-1": 11.51, "-2": 15.05, "-3": 19.15, "-4": 23.56}, "formation_energy_with_fermi_level_in_mid_gap_eV": null, "growth_for_these_energies": {"favours_the_defect": "most", "chemical_potentials_from_elements_at_0_K_eV": {"Te": -1.86}, "in_equilibrium_with": ["O₂ gas at 1000 K and 1 bar", "solid BaGeO₃ from OQMD"]}, "opposite_growth": {"chemical_potentials_from_elements_at_0_K_eV": {"Te": -0.18}, "in_equilibrium_with": ["solid BaGe₄O₉ from the Materials Project", "solid BaTe₃O₇ from the Materials Project", "solid Ba₃Te₄O₁₁ from the Materials Project"], "adds_to_formation_energy_eV": 1.68}, "unpaired_electrons": {"+1": 3, "0": 0, "-1": 1, "-2": 0, "-3": 1, "-4": 0}}, "structure": {"cell": {"a": 5.109, "c": 11.669}, "sites": [["Ba", "2b", 0, 0, 0.25], ["Ge", "2c", "1/3", "2/3", 0], ["Te", "2e", "2/3", "1/3", 0], ["O", "12l", 0.0039, 0.3885, 0.093]], "relaxed_in": "r²SCAN", "starting_structure": "a calculated one from the Open Quantum Materials Database"}, "ground_state": {"method": "r²SCAN", "program": "our DFT code", "energy_above_hull_meV_per_atom": 0, "magnetic_order": "none"}, "notes_on_the_results": {"notes": ["Aligned by the mean electrostatic potential, HSE06's valence-band top lies 0.79 eV below r²SCAN's, and its conduction-band bottom 0.33 eV above r²SCAN's, whose gap is 3.82 eV with the supercell's settings. These values leave out spin–orbit coupling, which hardly changes the ground state's gap. Unless it is said below, a deep level stays put while those edges move, so its depth changes by that edge's shift.", "The level (−2/−3) isn't settled, since if the localised hole comes out too deep, it comes out too near the valence band. The crossing (−2/−4) doesn't depend on that, and lies 4.25 eV above the valence-band top. At the level (−3/−4) the hole is localised on a single O (one with 2 Ba and 1 Ge neighbours). Its energy is taken from the orbital that it empties, in the distorted cell with that orbital filled, since r²SCAN would spread it out, and moves with the valence-band top from r²SCAN to HSE06.", "At a charge of −4, one O atom nearby moves 1.0 Å away from the site, and then has 1 Ge at 1.75 Å and 1 Ba at 2.45 Å, while 6 other O atoms move 0.5 to 1.0 Å, and two O have formed a bond of 1.48 Å. At a charge of −2, one O atom nearby moves 2.3 Å, into the empty site, and then has 2 O at 1.42 to 1.47 Å. At a charge of −1, with one unpaired electron and 86% of the atoms' spin on two O, one O atom nearby moves 2.4 Å, into the empty site, and then has 2 O at 1.41 to 1.46 Å. At a charge of 0, one O atom nearby moves 2.3 Å, and then has 1 O at 1.47 Å, while one other O atom moves 1.6 Å, and 4 atoms have between them formed 3 O–O bonds of 1.43 to 1.47 Å. At a charge of +1, with three unpaired electrons and 81% of the atoms' spin on three O, one O atom nearby moves 2.2 Å, and then has 1 O at 1.24 Å, while one other O atom moves 1.9 Å, and 4 atoms have between them formed 2 O–O bonds of 1.24 to 1.32 Å. At a charge of −3 the defect has the localised hole. 74% of its orbital is on one O, with 12% on another O nearby. The first O's bond to Ge, of 1.76 Å, lengthens by 0.05 Å, and its 2 bonds to Ba, of 2.51 to 3.05 Å, lengthen by between 0.10 and 0.50 Å. The O moves 0.38 Å relative to those neighbours. Two other bonds of 2.36 Å, each between one Ge and one O, shorten by between 0.23 and 0.31 Å.", "At a charge of +4 it or the atoms near it can rearrange, but the best such structure that was found misses being stable by 0.05 eV where it comes nearest: one O atom nearby moves 2.7 Å, and then has 2 O at 1.43 to 1.51 Å, while one other O atom moves 2.5 Å, and 6 atoms have between them formed 4 O–O bonds of 1.35 to 1.51 Å.", "The following capture's numbers are only for information, and aren't settled, since the energy of one of its two charges isn't. At a charge of −1 the defect can capture a hole from the valence-band top, which frees 2.50 eV. The atoms then rearrange, by 17.7 amu^½ Å in mass-weighted distance, and give 1.39 eV to phonons, so the emission peaks at 1.11 eV. Of that relaxation, 0.37 eV is the correction for the cell's size, mostly for the ions' polarisation beyond it. The motion and its forces are only those within the cell. An atom moves by 1.5 Å or more, so that distance is too long if a like site lies nearer. By the forces that set off that motion, the phonons' mean energy is 32 meV, and so the Huang–Rhys factor is 44. That makes the band 0.49 eV wide at half its height in the cold, and 0.67 eV at 300 K. The two states' parabolas cross 0.22 eV up, which is the classical barrier to capture without light. Any error in HSE06's gap passes into these energies.", "At a charge of +2 at least one starting structure didn't settle, or rearranged the whole cell, and is left out. At a charge of −4 or above, the vacancy's holes can bond the anions around it in many ways. So further starting structures brought those anions together, or moved one towards the empty site. The most promising new structures, if any, were also relaxed in r²SCAN, and count where it finds them clearly lower. A still lower one isn't ruled out. Not every starting structure settled in the search for a distortion that traps a hole at a charge of −4, so a lower state at a charge of −3 may have been missed.", "These further numbers aren't settled. At a charge of −3 the search for a trapped hole found one that is bound by 4.75 eV, but its level reached the gap's other edge, where this method can't follow it.", "At a charge of +3, but for the move of the valence-band top to HSE06's, holes are bound hardly more deeply than in the perfect crystal, if at all, and may lie on the host. So that charge isn't counted. A separate search, for the crystal's neutral vacancies, which our DFT code relaxed from a learned potential's guesses, found this defect lower, with a formation energy at the valence-band top of 8.38 eV at a charge of 0. So which charges are stable isn't settled, nor is any level or energy that this undercuts. By this method a hole also traps itself in the perfect crystal, by 0.85 eV, so no more than the rest of its depth binds it to the defect. Whether a charge more positive than +1 is stable isn't known, since that turns on an energy that this method can't give.", "These numbers aren't settled, and are only for information. The charges that came out stable are +3, +1, 0, −1, −2, −3 and −4. With the Fermi level at the valence-band top, the formation energy came out at 4.37 eV at a charge of +4, 4.32 eV at +3, 5.89 eV at +2 and 9.01 eV at 0. Counted from the valence-band top, the runs put the level (+3/+1) at 1.22 eV, the level (+1/0) at 2.26 eV, the level (0/−1) at 2.50 eV and the level (−2/−3) at 4.10 eV. In mid-gap the formation energy came out at 9.01 eV.", "With the Fermi level at the valence-band top, the formation energy is 29.87 eV at a charge of −5 and 35.40 eV at −6. By these runs those charges are never stable, and in a larger cell the defect may not keep them.", "The size correction reaches 4.4 eV, so the energy at a charge of −4 is less sure. By this method, the last electron at a charge of −4 is bound hardly more deeply, if at all, than one that traps itself in the perfect crystal, which gains 0.46 eV with its self-interaction avoided. So it may belong or pass to the host, and that charge may not be stable. The charge −3 is stable by only 0.15 eV, which is within this method's error, so it may not be stable at all. Each charge's spin was chosen at a k-point that splits degenerate levels, and in PBEsol unless another came close there, so a higher one may be the true one. Only the nearest neighbours are listed, so longer bonds may be left out. HSE06 often makes so wide a gap too narrow, by a few tenths of an eV or, in the widest, by over 2 eV, so levels may lie further from one edge or both than is given, and one just inside the true gap may be missed. The edges' error also passes into the formation energies of charged states, and of those with a shallow or localised carrier."]}, "run_times": {"this_property": ["Our DFT code, r²SCAN single point (18 atoms, 50 k-points): 15 s on 4 vCPUs (AMD EPYC).", "Our DFT code, HSE06 single point with band energies (18 atoms, 32 k-points, bands at 1 k-point): 45 s on 16 vCPUs (AMD EPYC).", "Our DFT code, r²SCAN single point with band energies (18 atoms, 108 k-points, bands at 4 k-points): 20 s on 4 vCPUs (AMD EPYC).", "Our DFT code, r²SCAN DFPT Γ-point phonons, permittivity and Born charges with their ground state (18 atoms, 50 k-points, further k-points of its own for the field's response): 74 s on 16 vCPUs (Intel Xeon).", "pydefect, finite-size charge corrections, 115 runs: 1 to 4 s each on 4 vCPUs (AMD EPYC), summing to 4.4 min.", "Its runs, timed or not, include those on the perfect crystal, and any on an element, but not those behind its hull of competing phases."]}}